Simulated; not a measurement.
{"formula": "BaSr(SeO3)2", "space_group": "R-3", "property": "dielectric response", "method": {"name": "r²SCAN perturbation theory, at 0 K", "program": "dft", "known_error": "In our tests against measurements, in r²SCAN, electronic permittivities of main-group and closed-shell compounds were typically 4% too high (65 crystals), and static ones under 20 were 4% off (85, mostly measured at room temperature)."}, "notes": ["The indices and the reflectance, at normal incidence, hold well below the gap and above the vibrations, and the polarisability is by Clausius and Mossotti's relation. A single permittivity is a mean over directions, and the single index and the reflectance follow from the mean electronic permittivity. The principal indices are listed lowest first, and the birefringence is their spread.", "Tensors have x along a and y in the plane of a and b, and a Born tensor is that of the atom at its site's listed position, with a row for each direction of the field.", "The listed frequencies are harmonic, at Γ and transverse, with each degenerate set given once. Stability away from Γ wasn't calculated.", "The remaining notes are on the crystal's structure and ground state.", "The gap in r²SCAN is typically 20 to 30% too narrow, by our tests."], "values": {"static_permittivity": 10.5, "electronic_permittivity": 3.02, "ionic_permittivity": 7.44, "refractive_index": 1.74, "principal_refractive_indices": [1.645, 1.78, 1.78], "birefringence": 0.135, "reflectance_below_the_gap": 0.072, "electronic_polarisability_Å3_per_formula_unit": 17.2, "static_permittivity_tensor": [[10.6, 0, 0], [0, 10.6, 0], [0, 0, 10.1]], "electronic_permittivity_tensor": [[3.17, 0, 0], [0, 3.17, 0], [0, 0, 2.71]], "born_charges_e": [{"site": "Ba", "mean": 2.81, "tensor": [[2.69, 0.3, 0], [-0.3, 2.69, 0], [0, 0, 3.07]]}, {"site": "Sr", "mean": 2.5, "tensor": [[2.82, -0.22, 0], [0.22, 2.82, 0], [0, 0, 1.87]]}, {"site": "Se", "mean": 2.43, "tensor": [[3.04, -0.15, 0], [0.15, 3.04, 0], [0, 0, 1.23]]}, {"site": "O", "mean": -1.7, "tensor": [[-1.54, 0.61, 0.45], [0.53, -2.32, -0.56], [0.21, -0.09, -1.23]]}], "infrared_active_frequencies_cm-1": [71, 77, 124, 127, 171, 203, 367, 430, 706, 794], "permittivity_that_each_adds": [2.07, 2.74, 0.0, 0.26, 0.2, 1.24, 0.16, 0.17, 0.56, 0.03], "other_optical_frequencies_cm-1": [110, 121, 188, 204, 372, 452, 726, 789], "highest_polar_longitudinal_frequency_cm-1": 809}, "structure": {"cell": {"a": 5.862, "c": 18.12}, "sites": [["Ba", "3a", 0, 0, 0], ["Sr", "3b", 0, 0, 0.5], ["Se", "6c", 0, 0, 0.2084], ["O", "18f", 0.034, 0.2795, 0.2475]], "relaxed_in": "r²SCAN", "starting_structure": "a calculated one from the Alexandria database"}, "ground_state": {"method": "r²SCAN", "program": "dft", "energy_above_hull_meV_per_atom": 95, "magnetic_order": "none"}, "notes_on_the_results": {"notes": ["Of the 7.44 that the ions add to the mean permittivity, 2.74 comes from the vibration at 77 cm⁻¹ (kinetic energy 67% Ba, 14% O and 12% Se), 2.07 from that at 71 cm⁻¹ (43% O, 39% Ba and 16% Se) and 1.24 from that at 203 cm⁻¹ (55% O and 37% Sr). The polar vibrations' mean frequency, weighted by what each adds and taken over inverse squares, is 89 cm⁻¹.", "The lowest optical vibration's kinetic energy is 43% O, 39% Ba and 16% Se, and the highest one's 89% O and 11% Se.", "The structure's symmetry forbids piezoelectricity."]}, "run_times": {"this_property": ["r²SCAN DFPT Γ-point phonons, permittivity and Born charges with their ground state (10 atoms, 4×4×4 k-mesh, further k-points of its own for the field's response): 18 s on 16 vCPUs (Intel Xeon)."]}}